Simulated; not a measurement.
{"formula": "Ni5GeP2", "space_group": "Immm", "property": "relaxed structure and formation energy", "method": {"name": "r²SCAN", "program": "dft", "known_error": "On compounds other than oxides and halides in our tests, it missed measured formation enthalpies by 0.06 eV per atom and volumes by 1.6% on average. Its competing phases and elements may have used any of our builds. Put on one zero, their energies agreed within 0.13 meV per atom in nine of ten, but about one magnetic run in fifty ended in another state."}, "notes": ["A learned potential took the relaxation's first steps, and DFT finished it. No distortion of lower symmetry was looked for, except any that an order of spins or orbitals brings, so the crystal may be unstable against one.", "The hull is built from a list of measured and predicted phases of these elements, in the same method. Most of those were relaxed by a learned potential and then loosely by DFT, which in a few left the potential's cell as it was.", "In our tests the cohesive energies of 22 transition metals missed by 0.4 eV per atom on average, and a compound carries its elements' errors in proportion.", "The states at the Fermi level are averaged over about 0.1 eV.", "A label such as Ni1 counts that element's sites, in the structure's order.", "The formation energy is relative to ferromagnetic fcc Ni, diamond Ge and black P (measured enthalpies usually start from red P or else from white P, which lies higher).", "Our list of phases has no other structure of this formula, so none was compared."], "values": {"formation_energy_eV_per_atom": -0.391, "energy_above_hull_meV_per_atom": 68, "cohesive_energy_eV_per_atom": 4.63, "band_gap_eV": 0.0, "states_at_fermi_level_per_eV_per_atom": 0.59, "unenhanced_sommerfeld_coefficient_mJ_per_K2_per_mol_of_atoms": 1.38, "density_g_per_cm3": 7.52, "volume_Å3_per_atom": 11.81, "magnetic_order": "none", "dimensions_of_bonding": 3, "is_polar": false, "nearest_neighbours_Å": {"Ni–P": 2.18, "Ni–Ge": 2.52}, "neighbours": {"Ni1": "2 P at 2.21 Å (180° apart), 2 Ge at 2.52 Å and 8 Ni at 2.56 Å", "Ni2": "3 P (1 at 2.18 and 2 at 2.29 Å), 5 Ni at 2.51 to 2.80 Å and 2 Ge at 2.57 Å", "Ge": "10 Ni (2 at 2.52 and 8 at 2.57 Å)", "P": "7 Ni (2 at 2.18, 1 at 2.21 and 4 at 2.29 Å)"}, "shortest_distances_of_other_pairs_Å": {"Ge–Ge": 3.47}, "lowest_mixture_of_other_formulas": [{"formula": "Ni2P", "space_group": "Fm-3m", "share_of_atoms": 0.75, "formation_energy_eV_per_atom": -0.524, "structure_is_from": "Alexandria"}, {"formula": "NiGe", "space_group": "Pnma", "share_of_atoms": 0.25, "formation_energy_eV_per_atom": -0.263, "structure_is_from": "the Materials Project"}], "energy_above_that_mixture_meV_per_atom": 68}, "structure": {"cell": {"a": 3.474, "b": 5.047, "c": 10.778}, "sites": [["Ni", "2a", 0, 0, 0], ["Ni", "8l", 0, 0.2515, 0.3701], ["Ge", "2d", 0.5, 0, 0.5], ["P", "4i", 0, 0, 0.2052]], "relaxed_in": "r²SCAN", "before_relaxation": {"source": "a calculated one from the Alexandria database", "space_group": "Immm", "cell": {"a": 3.512, "b": 5.101, "c": 10.864}, "sites": [["Ni", "2a", 0, 0, 0], ["Ni", "8l", 0, 0.252, 0.3695], ["Ge", "2d", 0.5, 0, 0.5], ["P", "4i", 0, 0, 0.2052]]}}, "notes_on_the_results": {"notes": ["Through its 2 P, Ni1 shares corners with 12 Ni (Ni–P–Ni 69 to 144°). Through its 3 P, Ni2 shares edges with 3 Ni, and corners with 12 Ni (Ni–P–Ni 69 to 144°). That count leaves out Ge.", "The Ni₂P in the mixture lies 33 meV per atom below a measured form, which is in space group P-62m (COD 1537576).", "No lower state came from starting with parallel or opposed spins."]}, "run_times": {"relaxation_and_ground_state": ["The learned potential PET-OMat, first guess at the structure, which DFT may not use (8 atoms): 7 s on 4 vCPUs (AMD EPYC).", "r²SCAN single point, 11 runs: from 10 s (8 atoms, 120 k-points, spin-polarised) to 48 s (8 atoms, 320 k-points, spin-polarised, light settings) on 4 vCPUs, summing to 5.0 min.", "r²SCAN relaxation (8 atoms, 432 k-points, 5 steps): 10 s on 16 vCPUs (AMD EPYC).", "r²SCAN single point with band energies (8 atoms, 480 k-points, bands at 408 k-points): 11 s on 16 vCPUs (AMD EPYC).", "Together these used 26 vCPU-minutes."]}}